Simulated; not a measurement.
{"formula": "Ta6NiRu", "space_group": "Pm-3", "property": "optical response and colour of a metal", "method": {"name": "r²SCAN", "program": "dft", "known_error": "In our tests on 21 metals, its reflectance near 633 nm missed the measured one by 4 percentage points in the median, but by 19 to 28 in copper, TiN and AuAl₂, and in an earlier test by 38 in VN."}, "notes": ["The spectrum is that of independent particles, without local fields or spin–orbit coupling. The free electrons' damping isn't calculated, but taken as 0.1 eV. The transitions between bands are smeared by 0.1 eV, and their lifetimes, which would smooth peaks and dips, are left out.", "A reflectance is a flat surface's at normal incidence, and the colour is that of its mirror reflection in daylight. They and ε are means over polarisations. The film is free-standing and has that mean ε, and the sunlight is AM1.5G. The sphere is far smaller than the wavelength, and a value for a range is a mean over photon energy.", "The lowest plasmon is taken as the first energy at which ε₁ rises through zero with an ε₂ under 2, or under 5 if that zero is sharp. The strongest peak of energy loss can lie far higher. Over 8 eV ε₁ often grazes zero, so the plasmon can be many eV wide, and another zero could have counted. Its energy hasn't been tested against measurement."], "structure": {"cell": {"a": 5.102}, "sites": [["Ta", "6f", 0.2505, 0, 0.5], ["Ni", "1a", 0, 0, 0], ["Ru", "1b", 0.5, 0.5, 0.5]], "relaxed_in": "r²SCAN", "starting_structure": "a guess, made by putting other elements into a structure that a learned potential had relaxed, and scaling its cell"}, "values": {"unscreened_plasma_energy_of_free_electrons_eV": 3.44, "lowest_plasmon_eV": 22.22, "interband_onset_eV": null, "reflectance_percent": {"450 nm": 66, "550 nm": 66, "633 nm": 66, "650 nm": 65}, "permittivity_at_633_nm": {"ε1": -3.3, "ε2": 40}, "interband_ε2": {"0.5 eV": 86, "0.75 eV": 64, "1 eV": 55, "1.25 eV": 52, "1.5 eV": 52, "2 eV": 40, "3 eV": 19, "5 eV": 9.5}, "plasmonic_quality_−ε1/ε2_at_633_nm": 0.08, "colour_CIELAB": {"L*": 85, "a*": 1, "b*": 1, "C*": 1}, "sunlight_absorbed_by_an_opaque_piece_percent": 34, "daylight_through_a_10_nm_film_percent": 12, "absorption_of_a_small_sphere_in_water_um2_per_um3": {"400 to 700 nm": 9.4, "700 to 1350 nm": 2.7}, "mean_interband_ε2_from_800_to_2500_nm": 58}, "ground_state": {"method": "r²SCAN", "program": "dft", "energy_above_hull_meV_per_atom": 72, "magnetic_order": "none"}, "notes_on_the_results": {"notes": ["The mean ε₁ first rises through zero at 0.58 eV, but with an ε₂ of 80 that is too damped to count as a plasmon. The lowest zero that is sharp, or has little loss, is the plasmon at 22.22 eV.", "Up to 8 eV, the mean ε₂ of the transitions between bands has a local peak of 11 at 5.7 eV. It is already over 1 at 0.3 eV, the lowest energy that is looked at, so no onset is given. A clear window, in which it stays under 1 just above the plasmon, is looked for only where the plasmon lies under 5 eV.", "The absorption of a small sphere of it in water has no strong, clear peak between 0.5 and 5 eV, but rises to 48 μm² per μm³ by 5 eV. The sphere's plasmon needs ε₁ near −3.5 and a small ε₂."]}, "run_times": {"this_property": ["r²SCAN single point with independent-particle optics (8 atoms, 432 k-points, 137 bands, k·p interpolation between the k-points): 45 s on 4 vCPUs (AMD EPYC)."]}}